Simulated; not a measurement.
{"material": "amorphous SiO₂/largely crystalline HfO₂ with an oxide layer of 50% Dy and 50% Zr, at 3.6×10¹⁴ cations/cm²", "family": "thinner and thicker dipole layers between amorphous silica and largely crystalline hafnia", "design": {"dopant": "Dy", "codopant": "Zr", "share": 50, "cations": 4}, "added_cations_1e14_per_cm2": {"Dy": 1.81, "Zr": 1.81}, "method": "Learned potentials made this structure. NEP89 quenched the two films, and PET-MAD relaxed them, and then, with every mass set to 25 u, melted the middle of the stack at 5000 K, held it at 3200 K for 4.5 ps, cooled it to 1400 K in 9 ps and then to 100 K, and relaxed it. r²SCAN in our DFT code at 500 eV (PAW, Γ point, dipole correction) then relaxed it for up to 12 steps, towards 0.12 eV/Å. Atoms tagged 0 stayed where the potentials put them, and those tagged 2 moved as one body. The undoped stacks' and crystalline oxides' values were calculated beforehand in our DFT code, with the same PAW files. A threshold shift is the vacuum step of a blank, which is the same stack with a layer of HfO₂, less this stack's. The learned potential is poor for open 4f shells, so it melted Y in place of Dy, and only the DFT relaxation tells the two apart. There Dy is trivalent, with its 4f electrons held in the core, so their levels are left out of the gap. The blank's layer has as many cations as this one. What HSE06 adds to the blank is taken from a blank with eight. No cell was tested for whether bonds still join the silica to the hafnia.", "check_against_measurements": "At this dose the method failed its check. With La, Al and Y, mean shifts from the blank were 0.165 V off, where predicting no shift gives 0.166, though the three came out in the measured order. From the stack with no layer, which wasn't the check's zero, they were 0.05 V off. The measured values were interpolated or scaled from other doses, and the other elements and quantities are unchecked at this one. Measured with Dy alone, in other stacks: about −0.25 V from a 1 nm cap, of which an unknown share reached the interface (Van Elshocht et al., Journal of Vacuum Science and Technology B 27, 209, 2009). No measured shift was compared for Zr.", "limits": "There is no silicon channel, gate metal or fixed charge, and the layer was put at the interface by hand. The potentials have no explicit long-range electrostatics. PET-MAD's energies favour large dipoles more than r²SCAN's do, so it probably exaggerates differences between layers. The slab's free faces can set its gap. The melt's height is fixed by an assumed volume for each oxide, which the added thickness mostly repeats.", "note": "This is one small glass. Its step scatters from glass to glass by 0.6 to 1.2 V, depending on the layer, so only the mean of many is a prediction. A state's shares are as our DFT code divides it among the atoms, and another division would give other shares.", "caution": "Some of these results are doubtful; see the notes after them.", "zero_of_the_shifts": "The blank only adds HfO₂ to HfO₂, which should shift nothing, yet its vacuum step lies 0.21 ± 0.05 V from that of the stack with no layer, for an unknown cause. So the zero of these shifts is unsure by about that much, and those from the blank were mostly more negative than the measured ones. This layer's mean shift is negative from the blank and positive from the stack with no layer, so the calculation doesn't show which way it moves a threshold.", "threshold_shift_of_all_cells_V": {"mean": -0.064, "standard_error": 0.065, "cells": 128, "mean_from_the_stack_with_no_layer": 0.15}, "r2SCAN": {"vacuum_step_hafnia_less_silica_eV": -0.611, "slab_gap_eV": 4.068, "highest_filled_state_shares": {"O": 0.96, "Si": 0.0, "Hf": 0.04, "Dy": 0.0, "Zr": 0.0}, "lowest_empty_state_shares": {"O": 0.46, "Si": 0.01, "Hf": 0.44, "Dy": 0.01, "Zr": 0.08}, "threshold_shift_V": -1.267, "largest_force_left_eV_per_angstrom": 0.117, "dopants": {"Dy": {"effective_coordination_number": 4.79, "oxygen_bond_angstrom": 2.242, "share_of_its_oxygens_on_Si": 0.42, "share_of_its_oxygens_on_Hf": 0.67}, "Zr": {"effective_coordination_number": 5.33, "oxygen_bond_angstrom": 2.079, "share_of_its_oxygens_on_Si": 0.6, "share_of_its_oxygens_on_Hf": 0.5}}, "Si_O_Si_bridges": 43, "oxygens_on_one_Si": 10, "O_O_bonds": 0}, "structure_from_the_learned_potentials": {"cell_angstrom": [10.5, 10.5, 28.0], "elements": "O Si Si O O Si Si O O Si O O O O O O Si Si O O O O O Si O O O O O Si O O Si Si Si O O O O O Si O Si O O Si O Si O O O O O O Si Si Si O Si O Si O O O O O Si Si Si O O O O O Hf O O O O O Hf O Hf O Hf O O O O Hf O O O O O Hf O Hf Hf O Hf O O Hf Hf O O O O Hf O O Hf O O Hf Hf O Hf Hf O Hf Hf O O O Hf O O O O Hf O Hf O O Hf Hf O O O O O O Dy O O O O Zr O Zr O Dy O", "tags": "10001001011011011111001100001111101001110010110010011001110010110010011122221221212122121122222112222121121211221221121211111121211221122211111111111111111", "positions_angstrom": [[2.517, 2.156, 10.944], [0.858, 0.258, 6.588], [0.683, 7.931, 6.24], [0.767, 7.976, 7.87], [6.636, 2.588, 16.633], [5.648, 7.048, 6.495], [1.409, 3.101, 6.653], [9.744, 2.194, 16.097], [6.904, 7.275, 5.442], [2.699, 4.226, 16.519], [10.371, 10.341, 11.751], [8.52, 2.298, 8.116], [5.29, 4.391, 11.088], [5.444, 9.423, 11.989], [2.857, 6.079, 7.96], [2.428, 0.158, 12.602], [0.809, 6.906, 11.651], [5.57, 3.307, 9.905], [9.7, 7.035, 11.442], [1.909, 9.455, 10.233], [10.346, 3.455, 6.395], [1.143, 9.414, 5.706], [4.12, 1.887, 13.353], [9.166, 9.822, 10.749], [4.306, 6.373, 5.839], [8.108, 4.556, 6.894], [7.948, 8.412, 7.527], [8.141, 2.042, 5.642], [8.007, 9.019, 11.526], [7.937, 1.872, 9.605], [8.652, 2.509, 10.924], [1.451, 6.854, 10.168], [4.997, 5.997, 11.392], [8.178, 8.204, 5.906], [6.468, 8.662, 11.068], [1.36, 10.481, 8.111], [1.685, 6.778, 5.712], [4.198, 2.992, 9.092], [6.327, 9.149, 9.52], [1.382, 8.246, 12.438], [8.206, 0.493, 6.196], [6.148, 6.028, 7.643], [9.161, 3.756, 11.731], [6.993, 0.261, 7.291], [8.831, 7.264, 15.393], [1.401, 9.744, 11.742], [1.627, 2.932, 8.24], [8.802, 3.104, 6.719], [9.96, 8.962, 9.644], [5.395, 8.51, 7.224], [6.852, 3.969, 9.145], [8.449, 0.371, 9.777], [4.222, 6.101, 12.79], [9.749, 0.4, 6.71], [2.838, 5.842, 6.366], [2.627, 3.066, 9.57], [8.984, 5.835, 10.632], [10.091, 4.603, 10.662], [6.639, 9.308, 7.959], [1.596, 1.596, 6.02], [2.661, 1.819, 12.575], [2.412, 4.269, 6.08], [4.075, 6.568, 10.176], [6.336, 1.869, 10.051], [9.667, 7.594, 5.717], [8.064, 9.692, 5.201], [2.702, 6.022, 9.553], [0.899, 9.18, 8.961], [7.376, 5.182, 8.211], [8.355, 6.07, 9.182], [9.47, 3.587, 13.274], [2.402, 4.554, 10.108], [4.578, 6.511, 20.988], [4.248, 8.261, 22.798], [3.099, 10.011, 22.372], [7.057, 4.761, 22.752], [2.199, 4.909, 15.091], [9.501, 8.264, 22.796], [7.1, 10.015, 20.793], [9.513, 4.79, 15.529], [0.436, 1.262, 21.266], [4.457, 10.345, 16.146], [5.692, 4.761, 21.274], [5.866, 8.56, 19.106], [3.102, 3.011, 22.37], [1.805, 4.767, 22.748], [6.345, 4.188, 14.15], [7.105, 6.505, 20.791], [1.348, 3.308, 16.806], [7.998, 9.3, 18.845], [4.576, 3.011, 20.979], [4.574, 10.014, 20.988], [9.827, 6.515, 20.983], [1.803, 1.262, 22.738], [9.5, 4.767, 22.799], [1.23, 10.013, 18.584], [3.196, 9.655, 18.362], [8.356, 6.512, 22.376], [5.69, 1.264, 21.277], [9.498, 1.257, 22.794], [8.354, 3.012, 22.381], [2.866, 5.346, 17.664], [1.85, 3.015, 20.786], [10.149, 2.835, 18.082], [1.442, 6.268, 18.679], [7.106, 3.012, 20.794], [7.024, 10.053, 17.305], [9.826, 3.016, 20.99], [0.561, 1.335, 19.102], [5.45, 2.753, 14.968], [9.82, 10.012, 20.978], [7.059, 8.261, 22.744], [8.829, 5.957, 17.084], [1.85, 10.009, 20.785], [1.854, 6.511, 20.786], [6.904, 3.024, 18.558], [5.912, 6.604, 18.081], [4.245, 1.266, 22.798], [3.141, 8.781, 16.22], [3.102, 6.51, 22.374], [1.522, 7.731, 15.267], [5.06, 10.221, 18.11], [10.221, 8.618, 15.975], [3.996, 3.349, 16.222], [0.132, 6.826, 17.302], [0.895, 8.183, 19.265], [0.441, 4.766, 21.271], [9.7, 9.5, 17.855], [1.807, 8.264, 22.743], [8.575, 4.198, 18.184], [7.946, 7.38, 18.345], [8.354, 10.011, 22.374], [7.056, 1.266, 22.753], [8.051, 0.932, 16.106], [3.821, 8.353, 14.372], [4.247, 4.757, 22.793], [0.44, 8.265, 21.268], [5.688, 8.263, 21.274], [6.574, 1.02, 14.642], [5.654, 1.355, 19.089], [5.833, 4.784, 19.032], [8.454, 1.612, 18.3], [8.047, 5.056, 11.777], [6.849, 5.857, 16.527], [7.962, 5.5, 14.138], [6.305, 7.012, 11.288], [1.542, 2.525, 13.477], [4.371, 7.504, 17.155], [9.176, 10.098, 15.204], [0.358, 3.433, 14.852], [0.449, 4.656, 19.114], [2.629, 6.618, 13.945], [1.233, 5.805, 12.719], [4.875, 10.227, 13.798], [1.399, 9.852, 16.592]]}, "structure_after_r2SCAN": {"cell_angstrom": [10.5, 10.5, 28.0], "elements": "O Si Si O O Si Si O O Si O O O O O O Si Si O O O O O Si O O O O O Si O O Si Si Si O O O O O Si O Si O O Si O Si O O O O O O Si Si Si O Si O Si O O O O O Si Si Si O O O O O Hf O O O O O Hf O Hf O Hf O O O O Hf O O O O O Hf O Hf Hf O Hf O O Hf Hf O O O O Hf O O Hf O O Hf Hf O Hf Hf O Hf Hf O O O Hf O O O O Hf O Hf O O Hf Hf O O O O O O Dy O O O O Zr O Zr O Dy O", "tags": "10001001011011011111001100001111101001110010110010011001110010110010011122221221212122121122222112222121121211221221121211111121211221122211111111111111111", "positions_angstrom": [[2.483, 2.132, 10.887], [0.858, 0.258, 6.588], [0.683, 7.931, 6.24], [0.767, 7.976, 7.87], [6.59, 2.589, 16.482], [5.648, 7.048, 6.495], [1.409, 3.101, 6.653], [9.67, 2.192, 15.981], [6.904, 7.275, 5.442], [2.65, 4.177, 16.424], [10.354, 10.334, 11.722], [8.52, 2.298, 8.116], [5.272, 4.364, 11.07], [5.424, 9.366, 11.957], [2.857, 6.079, 7.96], [2.406, 0.158, 12.572], [0.802, 6.899, 11.615], [5.571, 3.293, 9.888], [9.696, 7.002, 11.405], [1.91, 9.455, 10.223], [10.346, 3.455, 6.395], [1.143, 9.414, 5.706], [4.097, 1.911, 13.233], [9.151, 9.801, 10.729], [4.306, 6.373, 5.839], [8.108, 4.556, 6.894], [7.948, 8.412, 7.527], [8.141, 2.042, 5.642], [7.997, 8.984, 11.494], [7.936, 1.836, 9.586], [8.669, 2.448, 10.896], [1.459, 6.858, 10.14], [4.995, 5.968, 11.382], [8.178, 8.204, 5.906], [6.457, 8.619, 11.048], [1.36, 10.481, 8.111], [1.685, 6.778, 5.712], [4.202, 2.987, 9.066], [6.315, 9.127, 9.508], [1.347, 8.242, 12.405], [8.206, 0.493, 6.196], [6.148, 6.028, 7.643], [9.15, 3.732, 11.658], [6.993, 0.261, 7.291], [8.759, 7.258, 15.264], [1.381, 9.736, 11.725], [1.627, 2.932, 8.24], [8.802, 3.104, 6.719], [9.962, 8.941, 9.637], [5.395, 8.51, 7.224], [6.852, 3.969, 9.145], [8.436, 0.329, 9.729], [4.21, 6.07, 12.768], [9.749, 0.4, 6.71], [2.838, 5.842, 6.366], [2.633, 3.064, 9.548], [8.994, 5.813, 10.577], [10.08, 4.567, 10.573], [6.639, 9.308, 7.959], [1.596, 1.596, 6.02], [2.626, 1.822, 12.512], [2.412, 4.269, 6.08], [4.09, 6.556, 10.16], [6.337, 1.856, 10.024], [9.667, 7.594, 5.717], [8.064, 9.692, 5.201], [2.711, 6.018, 9.55], [0.899, 9.18, 8.961], [7.376, 5.182, 8.211], [8.368, 6.086, 9.135], [9.451, 3.594, 13.195], [2.414, 4.548, 10.098], [4.491, 6.493, 20.824], [4.161, 8.243, 22.634], [3.012, 9.993, 22.208], [6.97, 4.743, 22.588], [2.115, 4.888, 15.024], [9.414, 8.246, 22.632], [7.012, 9.997, 20.629], [9.454, 4.785, 15.425], [0.349, 1.243, 21.102], [4.384, 10.353, 16.01], [5.605, 4.742, 21.11], [5.766, 8.541, 18.946], [3.015, 2.993, 22.206], [1.718, 4.749, 22.584], [6.331, 4.158, 13.964], [7.018, 6.487, 20.627], [1.305, 3.257, 16.712], [7.9, 9.292, 18.698], [4.488, 2.993, 20.815], [4.487, 9.996, 20.824], [9.74, 6.497, 20.819], [1.716, 1.243, 22.574], [9.413, 4.749, 22.635], [1.131, 10.004, 18.438], [3.099, 9.656, 18.191], [8.268, 6.494, 22.212], [5.603, 1.246, 21.113], [9.411, 1.239, 22.63], [8.267, 2.994, 22.217], [2.828, 5.292, 17.575], [1.763, 2.997, 20.622], [10.069, 2.83, 17.96], [1.376, 6.256, 18.527], [7.019, 2.994, 20.63], [6.929, 10.055, 17.165], [9.739, 2.997, 20.826], [0.472, 1.321, 18.952], [5.429, 2.757, 14.821], [9.733, 9.994, 20.814], [6.972, 8.243, 22.58], [8.747, 5.946, 16.968], [1.763, 9.99, 20.621], [1.767, 6.493, 20.622], [6.826, 3.015, 18.413], [5.818, 6.587, 17.901], [4.158, 1.248, 22.634], [3.043, 8.806, 16.1], [3.015, 6.492, 22.21], [1.452, 7.705, 15.167], [4.972, 10.216, 17.971], [10.14, 8.611, 15.841], [3.95, 3.331, 16.067], [0.04, 6.814, 17.174], [0.823, 8.169, 19.102], [0.354, 4.748, 21.107], [9.602, 9.484, 17.717], [1.72, 8.245, 22.579], [8.491, 4.182, 18.036], [7.832, 7.377, 18.172], [8.266, 9.993, 22.21], [6.969, 1.248, 22.589], [7.985, 0.922, 15.972], [3.735, 8.366, 14.263], [4.16, 4.739, 22.629], [0.353, 8.247, 21.104], [5.601, 8.245, 21.11], [6.519, 1.009, 14.498], [5.562, 1.348, 18.932], [5.759, 4.774, 18.861], [8.372, 1.6, 18.174], [8.036, 5.02, 11.677], [6.767, 5.846, 16.351], [7.92, 5.512, 14.04], [6.313, 6.971, 11.274], [1.498, 2.514, 13.396], [4.256, 7.489, 17.004], [9.099, 10.087, 15.062], [0.307, 3.432, 14.773], [0.363, 4.66, 18.951], [2.608, 6.593, 13.905], [1.24, 5.78, 12.652], [4.791, 10.248, 13.711], [1.291, 9.864, 16.441]]}, "notes_on_the_results": {"known_limit": "Where our DFT code holds a lanthanide's 4f shell in the core, it uses pslibrary's PAW files with an added f projector. That projector was set by agreement with VASP, so a repeat in VASP isn't wholly independent. "}, "run_times": ["melt and quench of 2 cells with the learned potential PET-MAD, 64 runs (155 atoms): 1,913 to 5,503 s each on 4 vCPUs (AMD EPYC, Intel Xeon).", "r²SCAN relaxation in our DFT code, 128 runs (155 atoms): 96 to 713 s each on 16 vCPUs (AMD EPYC, Intel Xeon).", "HSE06 single point in our DFT code, 4 runs (155 atoms): 552 to 812 s each on 16 vCPUs (AMD EPYC)."]}